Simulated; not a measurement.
{"formula": "Ag2SnTe2Se", "space_group": "Cmc2_1", "property": "electric field gradients and quadrupole couplings", "method": {"name": "r²SCAN+rVV10", "program": "dft", "known_error": "In our tests on 74 crystals, 83 quadrupole couplings of various elements lay typically 10% from the measured ones, and within 25% four times in five, though small ones can be far off."}, "notes": ["The gradients are for atoms at rest. Vzz is the tensor's principal value of largest size.", "Spin–orbit coupling is left out, which can move the gradients at and beside Sn and Te. In our tests it moved some heavy elements' by next to nothing, and Bi's in Bi₂Se₃ by over half.", "The remaining notes are on the crystal's structure and ground state.", "The ground state's two gaps alone don't show whether spin–orbit coupling has inverted the bands.", "r²SCAN+rVV10 puts Cu's and Ag's filled d levels too high, so such a compound's gap is typically 0.6 to 1.1 eV too narrow, and can close."], "caution": "Some of these results are doubtful; see the notes after them.", "values": {"sites": {"Ag": {"Vzz_1e21_V_per_m2": -2.25, "asymmetry": 0.97, "Vzz_axis": "at 89° to its shortest bond (to Se)"}, "Sn": {"Vzz_1e21_V_per_m2": -12.6, "asymmetry": 0.57}, "Te": {"Vzz_1e21_V_per_m2": 48.8, "asymmetry": 0.02}, "Se": {"Vzz_1e21_V_per_m2": -25.2, "asymmetry": 0.69}}}, "structure": {"cell": {"a": 13.449, "b": 7.629, "c": 7.246}, "sites": [["Ag", "8b", 0.1559, 0.1683, 0], ["Sn", "4a", 0, 0.3402, 0.494], ["Te", "8b", 0.1681, 0.1746, 0.379], ["Se", "4a", 0, 0.3385, 0.8631]], "relaxed_in": "r²SCAN+rVV10", "starting_structure": "a calculated one from the Alexandria database"}, "ground_state": {"method": "r²SCAN+rVV10", "program": "dft", "energy_above_hull_meV_per_atom": 58, "magnetic_order": "none"}, "notes_on_the_results": {"notes": ["By Löwdin's projections, Ag's d orbitals hold 9.89 electrons, and dxy + dx²−y² − (dxz + dyz)/2 − dz² is 0.00, with z along the axis of Vzz. These counts move charge from anions to cations, so they compare only between sites with like neighbours, and to about 0.03 electron. A positive imbalance makes Vzz more positive, but uneven p orbitals, which aren't counted, often outweigh it.", "Where the asymmetry is near 1, Vzz's sign and axis say little."]}, "run_times": {"this_property": ["r²SCAN+rVV10 single point with electric field gradients (12 atoms, 5×5×5 k-mesh): 31 s on 4 vCPUs (AMD EPYC).", "r²SCAN+rVV10 single point (12 atoms, 5×5×5 k-mesh): 49 s on 4 vCPUs (AMD EPYC).", "Together these used 5.3 vCPU-minutes."]}}